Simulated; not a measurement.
{"series": "CH2CHCH(CH2)O* → CH2CH(O)CHCH* + H*, on the clean faces of conductors", "what_changes": "the face", "about": "These values are gathered from the members' own records, and the series may have further members that aren't given here. A pair of members is compared in the methods that have both. The methods disagree on it if two put it in opposite orders, each by more than any stated margin, and it's otherwise too close to tell if one is within that margin. Signs are counted likewise. A percentage is null where the mean size is within the margin. Agreement between methods doesn't show that they're right.", "quantities": [{"quantity": "the reaction's energy, in eV", "methods_and_checks": ["Plane-wave PAW DFT. rev-vdW-DF2 made the structures and vibrations, from starts that learned potentials proposed, and r²SCAN+rVV10, optB88-vdW and RPBE are single points on those structures. optB88-vdW is close kin to rev-vdW-DF2, so their agreement shows little, and RPBE has no dispersion, so it binds large fragments too weakly. A star marks what is adsorbed. Each fragment is alone in its cell on a clean face, where a film that grows is crowded and rough. Energies are electronic, with no zero-point energy unless they say so. Against 9 binding energies of H, O and small molecules on Ru, Rh and Ir, derived from measurements, the mean absolute error was 0.33 eV (29% of the mean size) in rev-vdW-DF2, 0.49 (43%) in r²SCAN+rVV10, 0.33 (29%) in optB88-vdW and 0.29 (25%) in RPBE. In rev-vdW-DF2, all of them were too strong. RPBE's error is mostly that of NH₃ and two alkanes, which it binds too weakly or not at all. In rev-vdW-DF2, 7 differences between them of over 0.2 eV (0.61 on average) were 25% off, and 100% had the right sign. So rev-vdW-DF2 missed our pass mark (0.2 eV and 25%, with differences under 50% off and 85% right in sign). Trends between faces are barely tested. No measured case had a halogen, a precursor or a large ligand, or was on Mo or a compound."], "members": [{"member": "Ir(111)", "rev-vdW-DF2": 0.08, "r²SCAN+rVV10": -0.06, "optB88-vdW": 0.18, "RPBE": 0.13}, {"member": "Mo(110)", "rev-vdW-DF2": -0.62, "r²SCAN+rVV10": -0.66, "optB88-vdW": -0.57, "RPBE": -0.59}], "agreement": {"margin": 0.05, "all methods but RPBE": {"on_each_member's_sign": {"agree": 1, "disagree": 1}, "on_each_pair's_order": {"agree": 1, "disagree": 0}}, "all methods": {"on_each_member's_sign": {"agree": 1, "disagree": 1}, "on_each_pair's_order": {"agree": 1, "disagree": 0}}, "r²SCAN+rVV10 against rev-vdW-DF2": {"on_each_member's_sign": {"agree": 1, "disagree": 1}, "on_each_pair's_order": {"agree": 1, "disagree": 0}, "mean_difference": -0.09, "mean_absolute_difference_as_percent_of_the_mean_size": 25.7, "mean_absolute_difference_in_changes_between_members_as_percent_of_their_mean_size": 14.3}, "optB88-vdW against rev-vdW-DF2": {"on_each_member's_sign": {"agree": 2, "disagree": 0}, "on_each_pair's_order": {"agree": 1, "disagree": 0}, "mean_difference": 0.075, "mean_absolute_difference_as_percent_of_the_mean_size": 21.4, "mean_absolute_difference_in_changes_between_members_as_percent_of_their_mean_size": 7.1}, "RPBE against rev-vdW-DF2": {"on_each_member's_sign": {"agree": 2, "disagree": 0}, "on_each_pair's_order": {"agree": 1, "disagree": 0}, "mean_difference": 0.04, "mean_absolute_difference_as_percent_of_the_mean_size": 11.4, "mean_absolute_difference_in_changes_between_members_as_percent_of_their_mean_size": 2.9}}}, {"quantity": "the barrier, as the rise from the reactants to the highest of them, the top and the products, in eV", "methods_and_checks": ["Plane-wave PAW DFT. rev-vdW-DF2 made the structures and vibrations, from starts that learned potentials proposed, and r²SCAN+rVV10, optB88-vdW and RPBE are single points on those structures. optB88-vdW is close kin to rev-vdW-DF2, so their agreement shows little, and RPBE has no dispersion, so it binds large fragments too weakly. A star marks what is adsorbed. Each fragment is alone in its cell on a clean face, where a film that grows is crowded and rough. Energies are electronic, with no zero-point energy unless they say so. Against 15 barriers of small molecules on Ru, Rh, Ir and NiAl, derived from measurements (three are those of functionals that match molecular beams, one of them RPBE), the mean absolute error was 0.41 eV (46% of the mean size) in rev-vdW-DF2, 0.50 (55%) in r²SCAN+rVV10, 0.35 (39%) in optB88-vdW and 0.16 (18%) in RPBE. On average rev-vdW-DF2 put the 7 from the gas 0.56 eV (77%) too low, the 5 splittings on the surface 0.29 eV (31%) too low and the 3 recombinations 0.28 eV (22%) too high. In rev-vdW-DF2, 29 differences between them of over 0.2 eV (0.87 on average) were 58% off, and 86% had the right sign. So rev-vdW-DF2 missed our pass mark (0.2 eV and 25%, with differences under 50% off and 85% right in sign). RPBE met it. Trends between faces are barely tested. No measured case had a halogen, a precursor or a large ligand, or was on Mo or a silicide."], "members": [{"member": "Ir(111)", "rev-vdW-DF2": 0.57, "r²SCAN+rVV10": 0.53, "optB88-vdW": 0.66, "RPBE": 0.62}, {"member": "Mo(110)", "rev-vdW-DF2": 0.41, "r²SCAN+rVV10": 0.43, "optB88-vdW": 0.48, "RPBE": 0.43}], "agreement": {"margin": 0.05, "all methods but RPBE": {"on_each_member's_sign": {"agree": 2, "disagree": 0}, "on_each_pair's_order": {"agree": 1, "disagree": 0}}, "all methods": {"on_each_member's_sign": {"agree": 2, "disagree": 0}, "on_each_pair's_order": {"agree": 1, "disagree": 0}}, "r²SCAN+rVV10 against rev-vdW-DF2": {"on_each_member's_sign": {"agree": 2, "disagree": 0}, "on_each_pair's_order": {"agree": 1, "disagree": 0}, "mean_difference": -0.01, "mean_absolute_difference_as_percent_of_the_mean_size": 6.1, "mean_absolute_difference_in_changes_between_members_as_percent_of_their_mean_size": 37.5}, "optB88-vdW against rev-vdW-DF2": {"on_each_member's_sign": {"agree": 2, "disagree": 0}, "on_each_pair's_order": {"agree": 1, "disagree": 0}, "mean_difference": 0.08, "mean_absolute_difference_as_percent_of_the_mean_size": 16.3, "mean_absolute_difference_in_changes_between_members_as_percent_of_their_mean_size": 12.5}, "RPBE against rev-vdW-DF2": {"on_each_member's_sign": {"agree": 2, "disagree": 0}, "on_each_pair's_order": {"agree": 1, "disagree": 0}, "mean_difference": 0.035, "mean_absolute_difference_as_percent_of_the_mean_size": 7.1, "mean_absolute_difference_in_changes_between_members_as_percent_of_their_mean_size": 18.8}}}]}